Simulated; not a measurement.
{"formula": "IrAuSb4", "space_group": "P2_1/c", "property": "Bader charges", "method": {"name": "r²SCAN, with Bader's analysis of the density", "program": "our DFT code", "known_error": "In our tests on over 100 crystals, our DFT code's and VASP's mean charges of an element differed by 0.01 e in the median, and by about 0.3 e at most, in perchlorates, where our DFT code's match a calculation with all the electrons."}, "notes": ["A Bader charge is not an oxidation state: in a salt it's usually smaller, and in an alloy it also counts how the atoms share the space.", "Our own script averages the atoms' charges, and gives any maximum of the density on a bond between two like atoms of a non-metal or metalloid to those atoms.", "Electrons between the atoms, as in an electride, count as an atom's unless the density has a maximum there.", "The values leave out spin–orbit coupling."], "values": {"mean_charges_e": {"Ir": -0.86, "Au": -0.72, "Sb": 0.39}, "mean_basin_volumes_Å3": {"Ir": 22.3, "Au": 23.9, "Sb": 23.7}}, "structure": {"cell": {"a": 6.564, "b": 6.55, "c": 6.555, "beta": 90.52}, "sites": [["Ir", "2a", 0, 0, 0], ["Au", "2d", 0.5, 0, 0.5], ["Sb", "4e", 0.1111, 0.1297, 0.6318], ["Sb", "4e", 0.3645, 0.6195, 0.6156]], "relaxed_in": "r²SCAN", "starting_structure": "a calculated one from the Alexandria database"}, "ground_state": {"method": "r²SCAN", "program": "our DFT code", "energy_above_hull_meV_per_atom": 27, "magnetic_order": "none"}, "run_times": {"this_property": ["Our DFT code, r²SCAN single point with Bader charges (12 atoms, 320 k-points): 15 s on 16 vCPUs (AMD EPYC)."]}}